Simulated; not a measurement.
{"formula": "Ag2O", "space_group": "Ibam", "property": "refractive index and optical absorption", "method": {"name": "r²SCAN by independent particles, moved to HSE06's gap, without excitons, local fields, phonons or spin–orbit coupling", "program": "dft", "known_error": "In our tests on 54 crystals with direct gaps over 1.2 eV, it missed the refractive index measured below the gap by 3% on average, while Abbe numbers were about a quarter too high, and absorption near the edge was often only half the measured."}, "notes": ["The onsets share the error of HSE06's gap. In our tests on 80 compounds of Cu or Ag, HSE06 missed the measured gap by 0.35 eV on average, and was usually too narrow.", "The remaining notes are on the crystal's structure and ground state.", "r²SCAN puts Cu's and Ag's filled d levels too high, so such a compound's gap is typically 0.8 to 1.5 eV too narrow, and can close."], "caution": "Some of these results are doubtful; see the notes after them.", "structure": {"cell": {"a": 6.641, "b": 9.551, "c": 6.255}, "sites": [["Ag", "4a", 0, 0, 0.25], ["Ag", "4d", 0.5, 0, 0], ["Ag", "8e", 0.25, 0.25, 0.25], ["O", "8j", 0.2241, 0.1057, 0]], "relaxed_in": "r²SCAN", "starting_structure": "a calculated one from the Materials Project"}, "values": {"refractive_index_at_long_wavelengths": 2.75, "electronic_permittivity": 7.58, "refractive_index_at_589_nm": 3.07, "refractive_index_at_589_nm_by_polarisation": {"along a": 2.83, "along b": 2.99, "along c": 3.39}, "birefringence_at_long_wavelengths": 0.139, "birefringence_at_589_nm": 0.557, "abbe_number": null, "onset_of_direct_absorption_at_1_per_μm_eV": 1.41, "onset_above_band_gap_eV": 0.5, "onset_of_direct_absorption_at_10_per_μm_eV": 1.84, "direct_absorption_at_589_nm_per_μm": 12, "efficiency_of_an_ideal_solar_cell_0.5_μm_thick_by_direct_absorption_percent": 18.2}, "measured": ["Measured on Ag2O (Pn-3m): refractive index 2.7."], "ground_state": {"method": "r²SCAN", "program": "dft", "energy_above_hull_meV_per_atom": 16, "magnetic_order": "none"}, "notes_on_the_results": {"notes": ["Every transition is moved up by 0.70 eV, which makes the least direct gap 1.23 eV, as in HSE06. The band gap in HSE06 is 0.91 eV, and without phonons nothing is absorbed between the two.", "The transition across r²SCAN's least direct gap, at Γ, is forbidden or nearly so: its Kane energy 2|p|²/m is under 0.01 eV. The first transition at that point whose mean Kane energy is 1 eV or more lies 1.05 eV higher.", "The polarisations' onsets lie close together: their spread, from where one reaches 1 per μm to where all do, is 0.04 eV.", "Up to 8 eV, the mean ε₂, smoothed by 0.1 eV, has a peak of 8.8 at 4.2 eV.", "Light of 589 nm lies above the direct gap, so the index there is the real part of a complex one, which we haven't tested and which can change fast with the wavelength. The mean index doesn't rise from 656 nm to 486, where it is 3.08 and 2.87, so it has no Abbe number.", "Sunlight (AM1.5G) offers 52.1 mA/cm² above the band gap of 0.91 eV, of which a film 500 nm thick on a mirror, with no reflection at its front, absorbs 32.4 by direct transitions. With only the radiative loss of a perfect absorber with that gap, a film's efficiency would be 18.2%. With so indirect a gap a real film also absorbs with a phonon's help, as silicon does, and could be far more efficient. That is as uncertain as the absorption near the edge.", "The shift exceeds the gap that it corrects, so the strength of the absorption near the edge is uncertain.", "The remaining notes are on the crystal's structure and ground state.", "The crystal lies 16 meV per atom above another structure of this formula, a measured one (COD 1010486) in space group Pn-3m."]}, "run_times": {"this_property": ["HSE06 single point with band energies (12 atoms, 75 k-points, bands at 4 k-points): 33 s on 16 vCPUs (Intel Xeon).", "HSE06 single point (12 atoms, 75 k-points): 20 s on 16 vCPUs (Intel Xeon).", "r²SCAN single point with independent-particle optics (12 atoms, 180 k-points, 90-point k-mesh for the optics, 129 bands, k·p interpolation between the k-points): 1.7 min on 4 vCPUs (Intel Xeon).", "r²SCAN single point with independent-particle optics (12 atoms, 180 k-points, 1 k-point for the optics, 17 empty bands): 31 s on 4 vCPUs (Intel Xeon).", "Together these used 23 vCPU-minutes."]}}